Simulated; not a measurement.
{"formula": "WNiIr2", "space_group": "Pmmm", "property": "optical response and colour of a metal", "method": {"name": "r²SCAN", "program": "dft", "known_error": "In our tests on 21 metals, its reflectance near 633 nm missed the measured one by 4 percentage points in the median, but by 19 to 28 in copper, TiN and AuAl₂, and in an earlier test by 38 in VN."}, "notes": ["The spectrum is that of independent particles, without local fields or spin–orbit coupling. The free electrons' damping isn't calculated, but taken as 0.1 eV. The transitions between bands are smeared by 0.1 eV, and their lifetimes, which would smooth peaks and dips, are left out.", "A reflectance is a flat surface's at normal incidence, and the colour is that of its mirror reflection in daylight. They and ε are means over polarisations. The film is free-standing and has that mean ε, and the sunlight is AM1.5G. The sphere is far smaller than the wavelength, and a value for a range is a mean over photon energy.", "These are the figures of the magnetic order that is given, and can change much with that order. The plasma energy and colour can be far off if the moments are false.", "The lowest plasmon is taken as the first energy at which ε₁ rises through zero with an ε₂ under 2, or under 5 if that zero is sharp."], "caution": "The crystal's structure or ground state is in some doubt; see the notes after the results.", "structure": {"cell": {"a": 2.738, "b": 3.691, "c": 5.438}, "sites": [["W", "1a", 0, 0, 0], ["Ni", "1c", 0, 0, 0.5], ["Ir", "2t", 0.5, 0.5, 0.2607]], "relaxed_in": "r²SCAN", "starting_structure": "a calculated one from the Alexandria database"}, "values": {"unscreened_plasma_energy_of_free_electrons_eV": 5.7, "least_unscreened_plasma_energy_over_polarisations_eV": 4.19, "polarisation_of_plasmon_and_onset": "along a", "lowest_plasmon_eV": null, "interband_onset_eV": null, "reflectance_percent": {"450 nm": 61, "550 nm": 63, "633 nm": 64, "650 nm": 64}, "permittivity_at_633_nm": {"ε1": 3.2, "ε2": 38}, "interband_ε2": {"0.5 eV": 84, "0.75 eV": 51, "1 eV": 37, "1.25 eV": 32, "1.5 eV": 35, "2 eV": 37, "3 eV": 29, "5 eV": 9.4}, "colour_CIELAB": {"L*": 83, "a*": 0, "b*": 1, "C*": 1}, "sunlight_absorbed_by_an_opaque_piece_percent": 35, "daylight_through_a_10_nm_film_percent": 11, "width_of_hyperbolic_range_eV": 0.0, "absorption_of_a_small_sphere_in_water_um2_per_um3": {"400 to 700 nm": 8.1, "700 to 1350 nm": 3.3}, "mean_interband_ε2_from_800_to_2500_nm": 44}, "ground_state": {"method": "r²SCAN", "program": "dft", "energy_above_hull_meV_per_atom": 101, "magnetic_order": "ferromagnetic", "kind_of_order_is_decided_in_this_method": false}, "notes_on_the_results": {"notes": ["The free electrons' plasma energy is 5.70 eV (7.3 along a, 5.1 along b and 4.2 along c). The plasmon is given for light polarised along a, where the crystal conducts best. That polarisation's ε₁ first rises through zero at 11.26 eV, but with an ε₂ of 3.2 that is too damped to count as a plasmon. With such a loss a zero counts only if its width is under a fifth of its energy, and this one's width is more than that energy. That polarisation has no plasmon up to 24 eV.", "Up to 8 eV, the mean ε₂ of the transitions between bands has a local peak of 40 at 1.8 eV. For light polarised along a, the ε₂ of the transitions between bands is already over 1 at 0.3 eV, the lowest energy that is looked at, so no onset is given.", "At 633 nm, by axis, ε is −7.2 + 28i along a, 1.9 + 41i along b and 15 + 46i along c.", "The absorption of a small sphere of it in water has no strong, clear peak between 0.5 and 5 eV, but rises to 51 μm² per μm³ by 5 eV. The sphere's plasmon needs ε₁ near −3.5 and a small ε₂.", "From 0.89 eV to 2.64 eV, ε₁ is negative for one polarisation and positive for another. But to count as hyperbolic it has to be larger in size than ε₂ in both, and no such range is 0.05 eV wide. Within that stretch it comes nearest at 1.21 eV, where ε is −21 + 41i along a, −0.12 + 30i along b and 17 + 31i along c.", "The remaining notes are on the crystal's structure and ground state.", "The crystal lies 101 meV per atom above another structure of this formula, one from our own calculations in space group Pmmn.", "The magnetic order is undecided, since the lowest states are too close to rank with confidence. DFT often gives a metal weak moments that the real one lacks, so this one's may not be real.", "Spin–orbit coupling takes the ground state's largest spin moment from 0.36 to 0.17 μB."]}, "run_times": {"this_property": ["r²SCAN single point with independent-particle optics (4 atoms, 3,900 k-points, 1,950-point k-mesh for the optics, 74 bands, k·p interpolation between the k-points, spin-polarised): 75 s on 16 vCPUs (Intel Xeon)."]}}